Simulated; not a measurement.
{"formula": "YAu2In", "space_group": "Fm-3m", "property": "Bader charges", "method": {"name": "r²SCAN, with Bader's analysis of the density", "program": "our DFT code", "known_error": "In our tests on over 100 crystals, our DFT code's and VASP's mean charges of an element differed by 0.01 e in the median, and by about 0.3 e at most, in perchlorates, where our DFT code's match a calculation with all the electrons."}, "notes": ["A Bader charge is not an oxidation state: in a salt it's usually smaller, and in an alloy it also counts how the atoms share the space.", "Our own script averages the atoms' charges, and gives any maximum of the density on a bond between two like atoms of a non-metal or metalloid to those atoms.", "Electrons between the atoms, as in an electride, count as an atom's unless the density has a maximum there.", "The values leave out spin–orbit coupling."], "values": {"mean_charges_e": {"Y": 1.78, "Au": -1.1, "In": 0.42}, "mean_basin_volumes_Å3": {"Y": 14.5, "Au": 25.1, "In": 19.4}}, "structure": {"cell": {"a": 6.951}, "sites": [["Y", "4a", 0, 0, 0], ["Au", "8c", 0.25, 0.25, 0.25], ["In", "4b", 0.5, 0.5, 0.5]], "relaxed_in": "r²SCAN", "starting_structure": "a measured one from the Crystallography Open Database"}, "ground_state": {"method": "r²SCAN", "program": "our DFT code", "energy_above_hull_meV_per_atom": 0, "magnetic_order": "none"}, "run_times": {"this_property": ["Our DFT code, r²SCAN single point with Bader charges (4 atoms, 14×14×14 k-mesh): 9 s on 4 vCPUs (Intel Xeon)."]}}